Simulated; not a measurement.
{"step": "MoO2(NH2)Cl* → MoO2(NH2)* + Cl*", "face": "β-Mo₂N(001)", "about": "Part of a network of reactions for the thermal atomic layer deposition of Mo2N on itself. The slab was cut from the crystal at rev-vdW-DF2's lattice (a = 4.244, c = 7.987 Å), and is 10.3 Å thick, with its lowest 67% of atoms held and Mo and N outermost. In rev-vdW-DF2 it had the lowest surface energy of 12 endings with the film's own formula, of 8 low-index faces that aren't polar, each in its smallest cell. In rev-vdW-DF2's tests of this slab with Cl, CO and an adatom, a finer k-mesh than the energies' moved an energy of adsorption by up to 0.03 eV (1.3%), a wider cell (where the site was the same) by 0.01 eV (0.4%), and more held layers by 0.01 eV (0.6%), where the percentages are of those energies' mean size. In rev-vdW-DF2 3.5% of the bulk crystal's phonon modes are imaginary, down to 125i cm⁻¹, so it may distort, though this slab didn't. By that functional's static energies this ending would take up more N wherever the film is stable, so a lone fragment here binds to a face that would probably be partly covered. Vibrations are taken on a rigid slab, so by the reduced mass the stretch of a bond to one of its N, other than H's, can be a quarter or more too low. The film is taken to be this form of the crystal, though it may grow in another, or be amorphous.", "method": "Plane-wave PAW DFT in our DFT code. rev-vdW-DF2 made the structures and vibrations, from starts that learned potentials proposed, and r²SCAN+rVV10, optB88-vdW and RPBE are single points on those structures. optB88-vdW is close kin to rev-vdW-DF2, so their agreement shows little, and RPBE has no dispersion, so it binds large fragments too weakly. A star marks what is adsorbed. Each fragment is alone in its cell on a clean face, where a film that grows is crowded and rough. Energies are electronic, with no zero-point energy unless they say so. The slab is Mo72N36, with its lowest 72 atoms held, in a cell of 1.08 nm² by 25 Å, with a dipole correction. Its k-mesh is 2×2 shifted for structures and 3×3 shifted for energies, which are extrapolated from a Gaussian smearing of 0.2 eV. Each energy had a search for lower electronic states. rev-vdW-DF2's also tested for a magnet, and the other methods have spin only where it found one. Wavenumbers are with the slab held still, so by the reduced mass the stretch of a bond to one of its atoms is too low, by up to about half where that atom is much the lighter. Reactants and products are each at their lowest found, and apart, from runs that aren't among those timed here. Atoms count as bonded within 1.22 times the sum of their covalent radii plus 0.1 Å, and hollows of different stacking aren't told apart.", "search": "The learned potential PET-MAD began 18 scans and 40 guesses with the bonds half made, and refined the lowest, which it also tried at 24 other places. Another learned potential climbed from 32 copies of the lowest tops. DFT tried 2 of the lowest paths, and a lower one may exist. Moves between sites and conformers are taken to be faster than the step. One calculator jumped between all these structures, which is the likely cause of any warning on its trajectory's energy.", "known_errors": ["Against 15 barriers of small molecules on Ru, Rh, Ir and NiAl, derived from measurements (three are those of functionals that match molecular beams, one of them RPBE), the mean absolute error was 0.41 eV (46% of the mean size) in rev-vdW-DF2, 0.50 (55%) in r²SCAN+rVV10, 0.35 (39%) in optB88-vdW and 0.16 (18%) in RPBE. On average rev-vdW-DF2 put the 7 from the gas 0.56 eV (77%) too low, the 5 splittings on the surface 0.29 eV (31%) too low and the 3 recombinations 0.28 eV (22%) too high. In rev-vdW-DF2, 29 differences between them of over 0.2 eV (0.87 on average) were 58% off, and 86% had the right sign. So rev-vdW-DF2 missed our pass mark (0.2 eV and 25%, with differences under 50% off and 85% right in sign). RPBE met it. Trends between faces are barely tested. No measured case had a halogen, a precursor or a large ligand, or was on Mo or a silicide.", "In all 26 whole reactions that were checked against tabulated enthalpies (of metal halides, carbonyls and RuO₄), all four methods put the way from the gaseous precursor to the film too far uphill, by a mean 1.6 to 1.9 eV a molecule (47% to 57% of the mean size). Their spread doesn't show this error, and how it's shared among the steps is unknown.", "A random 162 steps were searched again on PET-MAD alone, about three times as hard and from another seed. In rev-vdW-DF2 its top was over 0.1 eV lower (about 14% of a typical barrier) in 24, and that much higher in 11. Only 10 of the lower ones were converged saddles that lead to the products, and those were at most 0.5 eV lower.", "As a test of the program alone, VASP made r²SCAN+rVV10 single points on the same structures for 1099 steps of smaller fragments without spin. Its barriers differed from our DFT code's by a mean 0.004 eV (0.6% of their mean size), and by at most 0.03."], "outcome": "The top is a saddle that was converged on DFT's forces, with a negative curvature along its mode. DFT relaxations from its two sides gave the structures before and after it. Those could stop at 0.05 eV/Å, so either may be a shelf and no true minimum.", "top_above_the_reactants_eV": {"rev-vdW-DF2": 0.44, "r²SCAN+rVV10": 0.45, "optB88-vdW": 0.42, "RPBE": 0.43, "range": "0.03 eV, 7% of their mean size (0.03 eV without RPBE)"}, "reaction_energy_eV": {"rev-vdW-DF2": 0.45, "r²SCAN+rVV10": 0.54, "optB88-vdW": 0.44, "RPBE": 0.44, "range": "0.10 eV, 21% of their mean size (0.10 eV without RPBE)", "signs": "agree"}, "rates": {"about": "By transition-state theory, at kT/h over the highest in free energy of the top and the two sides, with no tunnelling, diffusion or count of equivalent paths. Where two fragments meet, a constant is per site, and is to be multiplied by both coverages. The adsorbate's atoms vibrate harmonically on a rigid slab, with imaginary modes and those under 50 cm⁻¹ raised to that, which understates the entropy of what is loosely bound.", "°C": [200, 300, 400], "forward": {"rev-vdW-DF2_zero_point_change_to_the_top_eV": -0.02, "rev-vdW-DF2_prefactor_over_the_top_at_300_°C_per_s": "8.2e+12", "log10_rate_constant_per_s": {"rev-vdW-DF2": [8.4, 9.2, 9.8], "r²SCAN+rVV10": [8.1, 9.1, 9.7], "optB88-vdW": [8.7, 9.4, 10.0], "RPBE": [8.6, 9.4, 9.9], "range": [0.6, 0.3, 0.3], "range_without_RPBE": [0.6, 0.3, 0.3]}}, "backward": {"rev-vdW-DF2_zero_point_change_to_the_top_eV": 0.0, "rev-vdW-DF2_prefactor_over_the_top_at_300_°C_per_s": "1.7e+12", "log10_rate_constant_per_s": {"rev-vdW-DF2": [12.4, 12.3, 12.3], "r²SCAN+rVV10": [13.0, 13.0, 12.9], "optB88-vdW": [12.5, 12.5, 12.4], "RPBE": [12.4, 12.4, 12.4], "range": [0.6, 0.7, 0.6], "range_without_RPBE": [0.6, 0.7, 0.6]}}}, "in_rev-vdW-DF2": {"apart": {"MoO2(NH2)Cl*": "Mo to 4 Mo; Cl to 1 Mo; N to 1 Mo; O to 1 Mo (×2)", "MoO2(NH2)*": "Mo to 4 Mo; N to 1 Mo; O to 1 Mo (×2)", "Cl*": "Cl to 2 Mo"}, "along_the_path": {"before": {"eV_against_the_top_on_the_structures_mesh": -0.43, "parting_Mo1–Cl2_Å": 2.53, "bonded": "Mo to 4 Mo; Cl to 1 Mo; N to 1 Mo; O to 1 Mo (×2)"}, "top": {"eV_against_the_top_on_the_structures_mesh": 0.0, "parting_Mo1–Cl2_Å": 3.4, "bonded": "Mo to 4 Mo; Cl to 2 Mo; N to 1 Mo; O to 1 Mo (×2)"}, "after": {"eV_against_the_top_on_the_structures_mesh": -0.04, "parting_Mo1–Cl2_Å": 3.84, "bonded": "Mo to 4 Mo; Cl to 2 Mo; N to 1 Mo; O to 1 Mo (×2)"}}, "at_the_top": {"bonds_to_the_slab_Å": {"Mo1–Mo(s)": [2.72, 2.73, 2.81, 3.08], "Cl2–Mo(s)": [2.49, 2.92], "N3–Mo(s)": [2.17], "O6–Mo(s)": [2.02], "O7–Mo(s)": [2.03]}, "own_bonds_Å": {"Mo1–N3": 2.13, "N3–H4": 1.02, "N3–H5": 1.02, "Mo1–O6": 1.85, "Mo1–O7": 1.8}, "bader_charge_e": -1.54, "bader_charges_e": {"Mo1": 1.46, "Cl2": -0.63, "N3": -1.21, "H4": 0.38, "H5": 0.36, "O6": -0.98, "O7": -0.92}, "work_function_eV": {"clean": 4.15, "with_it": 4.24}, "d_band_centre_of_the_bonded_atoms_when_clean_eV": -0.31, "largest_move_of_a_slab_atom_Å": 0.23, "wavenumbers_cm-1": "79i 100 107 126 191 205 220 234 299 367 396 434 522 586 693 715 744 750 1486 3351 3433", "structure_Å": "Mo1 0.00 0.00 1.69; Cl2 2.05 2.71 1.91; N3 -1.17 1.76 1.97; H4 -0.69 2.61 2.27; H5 -2.01 1.64 2.55; O6 1.55 -0.99 1.86; O7 -1.31 -1.23 1.78; Mo(s) 1.60 1.69 -0.33; Mo(s) -1.39 -1.31 -0.25; Mo(s) -1.37 1.59 -0.19; Mo(s) 1.60 -1.23 -0.14; Mo(s) 1.66 4.64 -0.26"}}, "notes": ["In r²SCAN+rVV10 the top lies below the reactants or the products, so the barrier is only the rise to the higher of those."], "doubts": ["Some of these results are doubtful; see the notes after them."], "notes_on_the_results": {"doubts": ["The top had the program's warning on its electronic state: density in vacuum."]}, "run_times": ["a search for a fragment's poses with the learned potential PET-MAD (115 atoms): 855 s on 16 vCPUs (Intel Xeon).", "a search for a step's saddles with the learned potential PET-MAD (115 atoms): 1,472 s on 16 vCPUs (Intel Xeon).", "rev-vdW-DF2 search for a saddle and its ends in our DFT code, with the learned potential PET-MAD choosing the steps (115 atoms): 1,180 s on 16 vCPUs (Intel Xeon).", "rev-vdW-DF2 relaxation of a slab in our DFT code (108 atoms): 56 s on 16 vCPUs (AMD EPYC).", "rev-vdW-DF2 single point on a slab in our DFT code, with a search for lower electronic states, 3 runs (108 to 115 atoms): 35 to 643 s each on 16 vCPUs (AMD EPYC, Intel Xeon).", "r²SCAN+rVV10 single point on a slab in our DFT code, with a search for lower electronic states, 2 runs (108 to 115 atoms): 303 to 332 s each on 16 vCPUs (Intel Xeon).", "optB88-vdW single point on a slab in our DFT code, with a search for lower electronic states, 2 runs (108 to 115 atoms): 76 to 247 s each on 16 vCPUs (AMD EPYC, Intel Xeon).", "RPBE single point on a slab in our DFT code, with a search for lower electronic states, 2 runs (108 to 115 atoms): 136 to 180 s each on 16 vCPUs (Intel Xeon).", "searches for saddles and their ends with a learned potential, and not DFT (115 atoms): 21 s on one shared H100.", "rev-vdW-DF2 force constants of an adsorbate by finite differences in our DFT code, 2 runs (115 atoms): 584 to 1,048 s each on 16 vCPUs (AMD EPYC, Intel Xeon)."]}